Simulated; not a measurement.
{"material": "amorphous Zr₀.₆La₀.₄O₁.₈ on Si", "family": "amorphous insulators on silicon, germanium and other cubic channels", "design": {"channel": "Si", "host": "Zr", "guest": "La", "share": 0.4, "nitrogen": 0}, "what": "one periodic stack of amorphous Zr₀.₆La₀.₄O₁.₈ and Si(001), with two interfaces", "formula": "La16Zr24O88Si88", "method": "A stack is periodic, with two abrupt interfaces on Si(001), and has no native oxide, interlayer, hydrogen or fixed charge. The insulator has just enough extra anions to take the electrons of the faces' cut bonds. The insulator was melted and quenched between the faces by the learned potential PET-MAD, with every mass set to 25 u, under restraints that keep the channel whole, its back bonds free of anions, the anions apart and the film unpolarised. Then r²SCAN relaxed it for up to about eight steps at one k-point, with the channel's inner planes held, and lined up the two sides by the potentials at their atoms. The insulator's edges are medians over 6 cells of the glass alone, which PET-MAD quenched and r²SCAN relaxed. They are from PBE0 with 1/ε∞ of exact exchange, in one snapshot of PET-MAD's zero-point and 300 K vibrations. The channel's edges are HSE06's at r²SCAN's lattice, with the valence edge raised as spin–orbit coupling raises r²SCAN's. The code is our DFT code, but for the channel's lattice and spin–orbit shift and the glass's ε∞, which are VASP's.", "check_against_measurements": {"summary": "This method failed its check, against internal photoemission from one group on 12 channels and photoemission from seven groups on silicon. Between channels, a change in the insulator's conduction edge over the channel's valence edge was 0.68 eV off (root mean square), where 0.5 was allowed and predicting no change gives 0.70. A change of insulator was 0.69 eV off for electrons, against 0.64, and 0.87 for holes, against 0.92. Without silica, both were about twice as far off as predicting no change. Against internal photoemission, the conduction edges of insulators other than silica lay 0.5 eV too low on silicon, on average, and 0.5 eV too high on germanium. Barriers for holes were 0.7 eV too high on average, and Al₂O₃'s and HfO₂'s on silicon 0.9 to 2.3 eV too high. Nine of the alloy channels weren't compared, SiGe among them. The channel's gap, which the barrier for electrons subtracts, is unchecked, as are the density, the permittivity and the bonds.", "properties": {}}, "caveats": ["The potential feels no long-range field, and it sets where the ions near the interface end up, and so the interface's dipole. Melting eight pairs again in r²SCAN moved their mean barriers by up to 0.7 eV, and the standard errors leave that out.", "A stack has a gap if r²SCAN gives it over 0.3 eV at its one k-point. The others are averaged in, and the mean is unsound if they are the majority.", "By our own rule, a cell is partly crystallised if its cations' strongest Bragg peak is over half a perfect crystal's. Glassy ones have 0.15 to 0.4 of it, and some lie between.", "The hybrid's gaps of these glasses can miss those of real films by about 2 eV either way. Silica's is 9.9 eV against a measured 8.9 (Afanas'ev and Stesmans, 2000)."], "why_null": "On silicon, melts by this potential put the conduction edges of Al₂O₃, AlN and ZrO₂ 0.9 to 1.7 eV below those from internal photoemission, so such melts' barriers are left null where the cations are mostly Al or mostly Zr.", "against_photoemission": "This very pair wasn't compared. In the check's ZrO₂ on Si, the insulator's conduction edge over the channel's valence edge is 0.57 eV below the median of 3 series of measurements (whose values span 1.0 eV), and the barrier for holes is 0.30 eV above the median of 3 series of measurements (whose values span 0.6 eV). This design may miss by another amount.", "this_stack": {"electron_barrier_ev": null, "hole_barrier_ev": null, "r2scan_gap_at_one_k_point_ev": 1.278}, "mean_of_all_stacks": {"electron_barrier_ev": null, "hole_barrier_ev": null, "percent_with_a_gap": 100.0}, "partly_crystallised": false, "strongest_bragg_peak_of_the_cations": 0.251, "mean_atom_of_the_channel_faces": {"bonds_to_insulator_anions": 2.0, "bonds_to_insulator_cations": 0.0, "bonds_along_the_face": 0.0, "share_with_under_four_bonds": 0.0}, "largest_force_left_ev_angstrom": 0.108, "quench_ps": 13.8, "structure_from_learned_potential": {"lattice_angstrom": [[10.88, 0.0, 0.0], [0.0, 10.88, 0.0], [0.0, 0.0, 32.251]], "sites_fractional": [["Si", 0.977, 0.9791, 0.4202], ["Si", 0.2769, 0.2728, 0.4184], ["Si", 0.0189, 0.5193, 0.4243], ["Si", 0.2289, 0.7343, 0.4274], ["Si", 0.5256, 0.0245, 0.4228], ["Si", 0.7325, 0.2285, 0.4208], ["Si", 0.4795, 0.4789, 0.4195], ["Si", 0.7748, 0.7711, 0.4198], ["Si", 0.1241, 0.377, 0.3808], ["Si", 0.3816, 0.1254, 0.3792], ["Si", 0.1278, 0.8745, 0.3818], ["Si", 0.372, 0.6294, 0.3822], ["Si", 0.6255, 0.373, 0.3795], ["Si", 0.8732, 0.1229, 0.3787], ["Si", 0.6264, 0.8772, 0.3806], ["Si", 0.8788, 0.6237, 0.3801], ["Si", 1.0, 0.2508, 0.3383], ["Si", 0.2515, 0.9999, 0.3387], ["Si", 0.003, 0.7505, 0.3378], ["Si", 0.2493, 0.5032, 0.3381], ["Si", 0.5022, 0.2506, 0.3363], ["Si", 0.749, 0.9992, 0.3366], ["Si", 0.4991, 0.7512, 0.339], ["Si", 0.7511, 0.4998, 0.3382], ["Si", 0.125, 0.125, 0.2952], ["Si", 0.375, 0.375, 0.2952], ["Si", 0.125, 0.625, 0.2952], ["Si", 0.375, 0.875, 0.2952], ["Si", 0.625, 0.125, 0.2952], ["Si", 0.875, 0.375, 0.2952], ["Si", 0.625, 0.625, 0.2952], ["Si", 0.875, 0.875, 0.2952], ["Si", 0.0, 0.0, 0.253], ["Si", 0.25, 0.25, 0.253], ["Si", 0.0, 0.5, 0.253], ["Si", 0.25, 0.75, 0.253], ["Si", 0.5, 0.0, 0.253], ["Si", 0.75, 0.25, 0.253], ["Si", 0.5, 0.5, 0.253], ["Si", 0.75, 0.75, 0.253], ["Si", 0.125, 0.375, 0.2108], ["Si", 0.375, 0.125, 0.2108], ["Si", 0.125, 0.875, 0.2108], ["Si", 0.375, 0.625, 0.2108], ["Si", 0.625, 0.375, 0.2108], ["Si", 0.875, 0.125, 0.2108], ["Si", 0.625, 0.875, 0.2108], ["Si", 0.875, 0.625, 0.2108], ["Si", 0.0, 0.25, 0.1687], ["Si", 0.25, 0.0, 0.1687], ["Si", 0.0, 0.75, 0.1687], ["Si", 0.25, 0.5, 0.1687], ["Si", 0.5, 0.25, 0.1687], ["Si", 0.75, 0.0, 0.1687], ["Si", 0.5, 0.75, 0.1687], ["Si", 0.75, 0.5, 0.1687], ["Si", 0.125, 0.125, 0.1265], ["Si", 0.375, 0.375, 0.1265], ["Si", 0.125, 0.625, 0.1265], ["Si", 0.375, 0.875, 0.1265], ["Si", 0.625, 0.125, 0.1265], ["Si", 0.875, 0.375, 0.1265], ["Si", 0.625, 0.625, 0.1265], ["Si", 0.875, 0.875, 0.1265], ["Si", 0.9999, 0.998, 0.084], ["Si", 0.2475, 0.2537, 0.0813], ["Si", 0.9984, 0.4984, 0.083], ["Si", 0.254, 0.7488, 0.0842], ["Si", 0.4943, 0.0041, 0.0829], ["Si", 0.7528, 0.2513, 0.0851], ["Si", 0.5002, 0.4972, 0.0849], ["Si", 0.751, 0.7549, 0.084], ["Si", 0.1154, 0.3735, 0.0371], ["Si", 0.3766, 0.1336, 0.0371], ["Si", 0.1337, 0.8782, 0.042], ["Si", 0.3737, 0.6161, 0.0424], ["Si", 0.6336, 0.381, 0.0432], ["Si", 0.8709, 0.1225, 0.0428], ["Si", 0.6246, 0.8814, 0.0422], ["Si", 0.8797, 0.6322, 0.0416], ["Si", 0.9992, 0.2264, 0.9958], ["Si", 0.2264, 0.0258, 0.9971], ["Si", 0.0324, 0.7326, 0.0008], ["Si", 0.2298, 0.5155, 0.9972], ["Si", 0.5335, 0.2427, 0.9996], ["Si", 0.7285, 0.0236, 0.9982], ["Si", 0.5189, 0.7304, 0.0054], ["Si", 0.7312, 0.5322, 0.0006], ["Zr", 0.6127, 0.1742, 0.6883], ["O", 0.0929, 0.4476, 0.788], ["Zr", 0.8086, 0.466, 0.6675], ["O", 0.7414, 0.2921, 0.8155], ["O", 0.9194, 0.6093, 0.646], ["O", 0.4479, 0.9209, 0.5686], ["Zr", 0.8664, 0.6461, 0.5887], ["Zr", 0.9613, 0.4884, 0.8292], ["O", 0.8185, 0.5022, 0.783], ["O", 0.2778, 0.4647, 0.953], ["O", 0.6531, 0.7449, 0.8681], ["O", 0.752, 0.1262, 0.8767], ["O", 0.3461, 0.258, 0.7898], ["O", 0.3331, 0.1994, 0.9007], ["O", 0.5936, 0.981, 0.712], ["La", 0.2803, 0.8671, 0.7934], ["O", 0.13, 0.238, 0.7048], ["O", 0.7121, 0.7049, 0.558], ["Zr", 0.805, 0.1456, 0.6152], ["O", 0.9326, 0.2352, 0.9511], ["O", 0.9263, 0.4135, 0.7147], ["Zr", 0.1281, 0.1279, 0.5012], ["O", 0.2946, 0.4113, 0.727], ["O", 0.3571, 0.8194, 0.8805], ["O", 0.5797, 0.9898, 0.8179], ["O", 0.6167, 0.0443, 0.6342], ["O", 0.6822, 0.3553, 0.703], ["La", 0.3783, 0.0763, 0.6133], ["Zr", 0.298, 0.2112, 0.7292], ["Zr", 0.6904, 0.9534, 0.8689], ["O", 0.0116, 0.7663, 0.5735], ["La", 0.0195, 0.0429, 0.7235], ["O", 0.5498, 0.3397, 0.8752], ["O", 0.8029, 0.2835, 0.461], ["Zr", 0.8784, 0.1623, 0.8287], ["Zr", 0.8675, 0.3632, 0.5114], ["O", 0.2229, 0.9321, 0.6236], ["O", 0.2279, 0.2135, 0.4615], ["Zr", 0.0362, 0.9229, 0.6133], ["O", 0.4878, 0.4776, 0.5764], ["O", 0.4536, 0.7844, 0.9642], ["O", 0.0234, 0.0324, 0.4647], ["O", 0.837, 0.9397, 0.6171], ["La", 0.5227, 0.728, 0.5959], ["Zr", 0.3601, 0.0097, 0.8991], ["O", 0.6515, 0.1735, 0.7532], ["O", 0.5467, 0.5418, 0.7899], ["O", 0.2488, 0.9774, 0.9493], ["O", 0.7189, 0.5235, 0.613], ["O", 0.7109, 0.4664, 0.5232], ["O", 0.6627, 0.762, 0.7733], ["O", 0.0353, 0.8743, 0.6725], ["O", 0.2427, 0.0143, 0.5292], ["O", 0.1069, 0.6223, 0.7179], ["La", 0.0669, 0.3214, 0.5995], ["O", 0.5395, 0.9598, 0.9051], ["O", 0.854, 0.8759, 0.8836], ["O", 0.7898, 0.9706, 0.9569], ["O", 0.9997, 0.1067, 0.6026], ["Zr", 0.4994, 0.7431, 0.9059], ["O", 0.9821, 0.7888, 0.9575], ["O", 0.1081, 0.1187, 0.9871], ["La", 0.1891, 0.2271, 0.8438], ["O", 0.4678, 0.9689, 0.4655], ["Zr", 0.3818, 0.8894, 0.5117], ["Zr", 0.3991, 0.3838, 0.9094], ["O", 0.1665, 0.4562, 0.649], ["O", 0.9455, 0.51, 0.5556], ["O", 0.1334, 0.6287, 0.984], ["Zr", 0.7211, 0.9166, 0.6667], ["O", 0.3759, 0.6234, 0.6403], ["O", 0.255, 0.7789, 0.4757], ["O", 0.882, 0.3164, 0.6328], ["O", 0.7873, 0.4921, 0.9559], ["O", 0.0592, 0.8756, 0.7749], ["O", 0.6342, 0.2679, 0.6266], ["O", 0.7274, 0.7166, 0.4635], ["O", 0.016, 0.5686, 0.8821], ["O", 0.2389, 0.6748, 0.821], ["O", 0.3605, 0.7542, 0.7333], ["O", 0.975, 0.4841, 0.4717], ["O", 0.0309, 0.2662, 0.5266], ["La", 0.3156, 0.5019, 0.7943], ["O", 0.7448, 0.6017, 0.7062], ["La", 0.5466, 0.6498, 0.7185], ["O", 0.616, 0.7702, 0.6581], ["O", 0.5085, 0.3215, 0.9581], ["La", 0.1062, 0.6225, 0.5193], ["La", 0.5407, 0.2101, 0.8186], ["O", 0.3742, 0.3785, 0.4328], ["Zr", 0.3236, 0.4634, 0.6082], ["O", 0.0945, 0.8343, 0.8756], ["La", 0.9134, 0.6933, 0.7375], ["Zr", 0.6273, 0.629, 0.5037], ["Zr", 0.9771, 0.8654, 0.8313], ["La", 0.7438, 0.3326, 0.9081], ["O", 0.775, 0.5149, 0.8651], ["O", 0.2941, 0.2764, 0.6021], ["O", 0.2722, 0.4192, 0.8623], ["O", 0.5363, 0.533, 0.4614], ["Zr", 0.1171, 0.4355, 0.7095], ["O", 0.894, 0.6982, 0.8172], ["O", 0.8227, 0.8974, 0.7229], ["O", 0.8201, 0.9801, 0.81], ["O", 0.7816, 0.2561, 0.5578], ["O", 0.6315, 0.1347, 0.985], ["O", 0.9183, 0.1937, 0.7676], ["Zr", 0.7902, 0.3267, 0.7548], ["La", 0.2076, 0.6512, 0.8921], ["Zr", 0.6926, 0.6136, 0.8167], ["O", 0.6283, 0.6382, 0.9856], ["O", 0.2328, 0.0441, 0.7448], ["Zr", 0.6815, 0.9468, 0.7649], ["O", 0.6291, 0.1274, 0.4362], ["O", 0.8797, 0.8713, 0.4331], ["Zr", 0.6485, 0.3887, 0.5806], ["O", 0.2146, 0.5114, 0.5627], ["O", 0.9676, 0.3138, 0.853], ["O", 0.0217, 0.0643, 0.8532], ["O", 0.4241, 0.1768, 0.6844], ["O", 0.4405, 0.5763, 0.8992], ["La", 0.2273, 0.746, 0.6779], ["O", 0.4749, 0.7243, 0.5211], ["La", 0.8516, 0.6698, 0.9113], ["O", 0.3013, 0.0356, 0.8422], ["O", 0.1254, 0.624, 0.4387], ["O", 0.8001, 0.1167, 0.6779], ["La", 0.9872, 0.994, 0.9277]]}, "structure_after_r2scan": {"lattice_angstrom": [[10.88, 0.0, 0.0], [0.0, 10.88, 0.0], [0.0, 0.0, 32.251]], "sites_fractional": [["Si", 0.9772, 0.9786, 0.4189], ["Si", 0.2784, 0.2728, 0.4181], ["Si", 0.0179, 0.5202, 0.424], ["Si", 0.2272, 0.7335, 0.4268], ["Si", 0.5255, 0.0253, 0.4223], ["Si", 0.7319, 0.2272, 0.4201], ["Si", 0.4803, 0.4782, 0.4192], ["Si", 0.7753, 0.7718, 0.419], ["Si", 0.1239, 0.3765, 0.3814], ["Si", 0.3811, 0.1252, 0.379], ["Si", 0.1281, 0.8742, 0.3813], ["Si", 0.3721, 0.6291, 0.3826], ["Si", 0.6262, 0.3732, 0.3794], ["Si", 0.8734, 0.1234, 0.3785], ["Si", 0.6253, 0.8768, 0.3807], ["Si", 0.8779, 0.6235, 0.3798], ["Si", 0.0003, 0.2511, 0.338], ["Si", 0.2518, 0.9998, 0.3382], ["Si", 0.0029, 0.7499, 0.3374], ["Si", 0.2489, 0.503, 0.3382], ["Si", 0.5025, 0.2506, 0.3362], ["Si", 0.7487, 0.9989, 0.3365], ["Si", 0.4986, 0.7508, 0.3388], ["Si", 0.7509, 0.4994, 0.3378], ["Si", 0.125, 0.125, 0.2952], ["Si", 0.375, 0.375, 0.2952], ["Si", 0.125, 0.625, 0.2952], ["Si", 0.375, 0.875, 0.2952], ["Si", 0.625, 0.125, 0.2952], ["Si", 0.875, 0.375, 0.2952], ["Si", 0.625, 0.625, 0.2952], ["Si", 0.875, 0.875, 0.2952], ["Si", 0.0, 0.0, 0.253], ["Si", 0.25, 0.25, 0.253], ["Si", 0.0, 0.5, 0.253], ["Si", 0.25, 0.75, 0.253], ["Si", 0.5, 0.0, 0.253], ["Si", 0.75, 0.25, 0.253], ["Si", 0.5, 0.5, 0.253], ["Si", 0.75, 0.75, 0.253], ["Si", 0.125, 0.375, 0.2108], ["Si", 0.375, 0.125, 0.2108], ["Si", 0.125, 0.875, 0.2108], ["Si", 0.375, 0.625, 0.2108], ["Si", 0.625, 0.375, 0.2108], ["Si", 0.875, 0.125, 0.2108], ["Si", 0.625, 0.875, 0.2108], ["Si", 0.875, 0.625, 0.2108], ["Si", 0.0, 0.25, 0.1687], ["Si", 0.25, 0.0, 0.1687], ["Si", 0.0, 0.75, 0.1687], ["Si", 0.25, 0.5, 0.1687], ["Si", 0.5, 0.25, 0.1687], ["Si", 0.75, 0.0, 0.1687], ["Si", 0.5, 0.75, 0.1687], ["Si", 0.75, 0.5, 0.1687], ["Si", 0.125, 0.125, 0.1265], ["Si", 0.375, 0.375, 0.1265], ["Si", 0.125, 0.625, 0.1265], ["Si", 0.375, 0.875, 0.1265], ["Si", 0.625, 0.125, 0.1265], ["Si", 0.875, 0.375, 0.1265], ["Si", 0.625, 0.625, 0.1265], ["Si", 0.875, 0.875, 0.1265], ["Si", 0.9997, 0.9976, 0.0844], ["Si", 0.2471, 0.2522, 0.0813], ["Si", 0.9987, 0.4977, 0.0835], ["Si", 0.2533, 0.7485, 0.084], ["Si", 0.4937, 0.0039, 0.083], ["Si", 0.7516, 0.2512, 0.0856], ["Si", 0.4994, 0.4976, 0.0852], ["Si", 0.7518, 0.7533, 0.0842], ["Si", 0.1121, 0.3702, 0.0378], ["Si", 0.3741, 0.1309, 0.0363], ["Si", 0.1289, 0.8752, 0.0418], ["Si", 0.3732, 0.6154, 0.0423], ["Si", 0.6291, 0.3771, 0.0438], ["Si", 0.8686, 0.1209, 0.0443], ["Si", 0.6235, 0.8791, 0.0434], ["Si", 0.8787, 0.6288, 0.0417], ["Si", 0.9928, 0.2228, 0.9965], ["Si", 0.2195, 0.0234, 0.9974], ["Si", 0.0302, 0.7279, 0.9999], ["Si", 0.228, 0.5114, 0.9991], ["Si", 0.5327, 0.2391, 0.9989], ["Si", 0.7283, 0.0199, 0.0003], ["Si", 0.5203, 0.7289, 0.0059], ["Si", 0.729, 0.5255, 0.0022], ["Zr", 0.6043, 0.1646, 0.6887], ["O", 0.0777, 0.4301, 0.7968], ["Zr", 0.7789, 0.44, 0.6662], ["O", 0.7245, 0.2833, 0.8155], ["O", 0.9028, 0.5959, 0.6495], ["O", 0.4446, 0.9149, 0.569], ["Zr", 0.8643, 0.6363, 0.5916], ["Zr", 0.9382, 0.4842, 0.8324], ["O", 0.798, 0.4956, 0.7835], ["O", 0.2744, 0.4555, 0.9556], ["O", 0.6354, 0.7428, 0.8671], ["O", 0.7351, 0.1177, 0.8767], ["O", 0.3349, 0.2612, 0.7878], ["O", 0.3118, 0.2014, 0.9026], ["O", 0.5833, 0.9661, 0.7085], ["La", 0.2636, 0.87, 0.7948], ["O", 0.1159, 0.2311, 0.7008], ["O", 0.7133, 0.6971, 0.5583], ["Zr", 0.8128, 0.1493, 0.6165], ["O", 0.9227, 0.2295, 0.9524], ["O", 0.9055, 0.4104, 0.7151], ["Zr", 0.13, 0.1251, 0.5002], ["O", 0.2668, 0.4079, 0.725], ["O", 0.337, 0.8219, 0.8822], ["O", 0.5656, 0.9763, 0.8146], ["O", 0.6129, 0.0538, 0.6331], ["O", 0.6647, 0.3398, 0.7078], ["La", 0.3682, 0.068, 0.6126], ["Zr", 0.284, 0.212, 0.7279], ["Zr", 0.6773, 0.9446, 0.8659], ["O", 0.009, 0.7586, 0.5759], ["La", 0.0089, 0.0364, 0.7241], ["O", 0.5333, 0.3309, 0.8736], ["O", 0.8025, 0.2802, 0.4609], ["Zr", 0.8657, 0.1566, 0.831], ["Zr", 0.8685, 0.3608, 0.5105], ["O", 0.2198, 0.9239, 0.6233], ["O", 0.2315, 0.2116, 0.4614], ["Zr", 0.0339, 0.921, 0.6123], ["O", 0.4851, 0.4761, 0.5762], ["O", 0.4595, 0.7867, 0.9645], ["O", 0.0267, 0.0301, 0.4634], ["O", 0.8356, 0.9472, 0.6151], ["La", 0.5215, 0.722, 0.5946], ["Zr", 0.3476, 0.0125, 0.8989], ["O", 0.6468, 0.1495, 0.7535], ["O", 0.5239, 0.5514, 0.7879], ["O", 0.2392, 0.9732, 0.9497], ["O", 0.718, 0.5128, 0.6098], ["O", 0.7097, 0.4612, 0.5227], ["O", 0.659, 0.7569, 0.7716], ["O", 0.0278, 0.8707, 0.6709], ["O", 0.2443, 0.0137, 0.5296], ["O", 0.0876, 0.6066, 0.7201], ["La", 0.0694, 0.3201, 0.5961], ["O", 0.5261, 0.9626, 0.9021], ["O", 0.8406, 0.8689, 0.8838], ["O", 0.7903, 0.9612, 0.9598], ["O", 0.0053, 0.1062, 0.602], ["Zr", 0.4824, 0.7445, 0.9052], ["O", 0.9815, 0.7774, 0.9553], ["O", 0.1018, 0.1163, 0.9874], ["La", 0.1724, 0.2341, 0.8438], ["O", 0.4674, 0.9712, 0.4654], ["Zr", 0.3823, 0.8873, 0.5108], ["Zr", 0.3874, 0.3803, 0.9096], ["O", 0.1578, 0.4666, 0.646], ["O", 0.9464, 0.504, 0.5565], ["O", 0.1354, 0.6263, 0.9849], ["Zr", 0.7204, 0.9173, 0.6643], ["O", 0.3794, 0.6189, 0.643], ["O", 0.255, 0.7798, 0.4751], ["O", 0.8984, 0.3117, 0.636], ["O", 0.7802, 0.4821, 0.9571], ["O", 0.0491, 0.8781, 0.776], ["O", 0.6557, 0.2847, 0.6316], ["O", 0.7314, 0.7168, 0.4633], ["O", 0.996, 0.5702, 0.8837], ["O", 0.2264, 0.6755, 0.8213], ["O", 0.3348, 0.7493, 0.7326], ["O", 0.972, 0.4842, 0.4713], ["O", 0.0296, 0.2628, 0.5246], ["La", 0.2931, 0.503, 0.7918], ["O", 0.7143, 0.5785, 0.7032], ["La", 0.5299, 0.6657, 0.7173], ["O", 0.6241, 0.7678, 0.6537], ["O", 0.5106, 0.315, 0.9563], ["La", 0.1005, 0.6243, 0.5203], ["La", 0.5212, 0.1983, 0.8186], ["O", 0.3763, 0.3772, 0.4332], ["Zr", 0.3229, 0.4645, 0.6085], ["O", 0.0843, 0.8356, 0.8732], ["La", 0.8851, 0.67, 0.7339], ["Zr", 0.6307, 0.6284, 0.5027], ["Zr", 0.9607, 0.8539, 0.8305], ["La", 0.7294, 0.3246, 0.9086], ["O", 0.7547, 0.5138, 0.8661], ["O", 0.2929, 0.2787, 0.6031], ["O", 0.2618, 0.4219, 0.8629], ["O", 0.5395, 0.5312, 0.4609], ["Zr", 0.0944, 0.4255, 0.7029], ["O", 0.8815, 0.6889, 0.8158], ["O", 0.8134, 0.8873, 0.7206], ["O", 0.808, 0.9737, 0.8105], ["O", 0.7842, 0.2544, 0.5592], ["O", 0.6328, 0.1314, 0.9858], ["O", 0.9121, 0.1887, 0.7701], ["Zr", 0.7799, 0.3178, 0.7567], ["La", 0.1912, 0.6476, 0.8919], ["Zr", 0.6726, 0.6111, 0.8158], ["O", 0.6301, 0.6355, 0.9873], ["O", 0.22, 0.0482, 0.7463], ["Zr", 0.674, 0.9476, 0.7627], ["O", 0.6282, 0.1279, 0.4364], ["O", 0.8786, 0.8732, 0.4325], ["Zr", 0.6431, 0.3824, 0.5776], ["O", 0.2179, 0.5177, 0.5626], ["O", 0.9387, 0.3113, 0.8584], ["O", 0.0117, 0.0667, 0.855], ["O", 0.4165, 0.173, 0.6851], ["O", 0.426, 0.5767, 0.9012], ["La", 0.2067, 0.7266, 0.6775], ["O", 0.4796, 0.725, 0.5193], ["La", 0.8294, 0.6651, 0.9145], ["O", 0.3023, 0.0447, 0.8407], ["O", 0.123, 0.6251, 0.439], ["O", 0.7971, 0.1112, 0.6792], ["La", 0.9803, 0.9877, 0.9273]]}, "definitions": "The barrier for holes is the channel's valence edge less the insulator's, and that for electrons is the insulator's conduction edge less the channel's. By our own rule, the glass's valence edge passes over one filled level for every 20 anions, which in oxides usually puts it 0.2 to 0.7 eV under the highest, and with nitrogen can put it further. Its conduction edge passes over up to as many empty levels that are spread over fewer than ten atoms.", "run_times": ["r²SCAN and HSE06 on the channel's crystal in our DFT code (8 atoms): 26 s on 16 vCPUs (Intel Xeon).", "melt, quench and vibrations of the glass with PET-MAD, 6 runs (98 atoms): 708 to 824 s each on 4 vCPUs (Intel Xeon).", "r²SCAN relaxation of the glass in our DFT code, 6 runs (98 atoms): 171 to 575 s each on 16 vCPUs (AMD EPYC, Intel Xeon).", "levels of the glass in our DFT code, once with HSE06 and twice with dielectric-dependent PBE0, 6 runs (98 atoms): 228 to 655 s each on 16 vCPUs (AMD EPYC, Intel Xeon).", "melt and quench of the insulator on the channel with PET-MAD, 10 runs (216 atoms): 829 to 1,360 s each on 16 vCPUs (AMD EPYC, Intel Xeon).", "r²SCAN relaxation of the stack in our DFT code, 10 runs (216 atoms): 120 to 370 s each on 16 vCPUs (AMD EPYC, Intel Xeon)."]}